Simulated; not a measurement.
{"material": "amorphous SiO₂/largely crystalline HfO₂ with an oxide layer of 75% Sm and 25% Rb", "family": "dipole layers between amorphous silica and largely crystalline hafnia", "design": {"dopant": "Rb", "codopant": "Sm", "share": 75}, "added_cations_1e14_per_cm2": {"Rb": 1.81, "Sm": 5.44}, "method": "Learned potentials made this structure. NEP89 quenched the two films, and PET-MAD relaxed them, and then, with every mass set to 25 u, melted the middle of the stack at 5000 K, held it at 3200 K for 4.5 ps, cooled it to 1400 K in 9 ps and then to 100 K, and relaxed it. r²SCAN in our DFT code at 500 eV (PAW, Γ point, dipole correction) then relaxed it for up to 12 steps, towards 0.12 eV/Å. Atoms tagged 0 stayed where the potentials put them, and those tagged 2 moved as one body. The undoped stacks' and crystalline oxides' values were calculated beforehand in our DFT code, with the same PAW files. A threshold shift is the vacuum step of a blank, which is the same stack with a layer of HfO₂, less this stack's. The learned potential is poor for open 4f shells, so it melted Y in place of Sm, and only the DFT relaxation tells the two apart. There Sm is trivalent, with its 4f electrons held in the core, so their levels are left out of the gap.", "check_against_measurements": "This method missed its check: for six elements, differences between mean shifts were 0.32 V off, where 0.25 was allowed and predicting no change gives 0.44. That supports a large change's direction, and not its size. The other quantities are unchecked. No measured shift was compared for Rb. No measured shift was compared for Sm.", "limits": "There is no silicon channel, gate metal or fixed charge, and the layer was put at the interface by hand. The potentials have no explicit long-range electrostatics. PET-MAD's energies favour large dipoles more than r²SCAN's do, so it probably exaggerates differences between layers. The slab's free faces can set its gap. The melt's height is fixed by an assumed volume for each oxide, which the added thickness mostly repeats.", "note": "This is one small glass. Its step scatters from glass to glass by 0.6 to 1.2 V, depending on the layer, so only the mean of many is a prediction. A state's shares are as our DFT code divides it among the atoms, and another division would give other shares.", "caution": "Some of these results are doubtful; see the notes after them.", "zero_of_the_shifts": "The blank only adds HfO₂ to HfO₂, which should shift nothing, yet its vacuum step lies 0.26 ± 0.05 V from that of the stack with no layer, for an unknown cause. So the zero of these shifts is unsure by about that much, and those from the blank were mostly more negative than the measured ones.", "threshold_shift_of_all_cells_V": {"mean": -0.799, "standard_error": 0.088, "cells": 126, "mean_from_the_stack_with_no_layer": -0.53}, "r2SCAN": {"vacuum_step_hafnia_less_silica_eV": -1.635, "slab_gap_eV": 3.956, "highest_filled_state_shares": {"O": 0.94, "Si": 0.02, "Hf": 0.01, "Sm": 0.03, "Rb": 0.0}, "lowest_empty_state_shares": {"O": 0.4, "Si": 0.0, "Hf": 0.6, "Sm": 0.0, "Rb": 0.0}, "threshold_shift_V": 0.685, "largest_force_left_eV_per_angstrom": 0.073, "dopants": {"Rb": {"effective_coordination_number": 7.29, "oxygen_bond_angstrom": 3.029, "share_of_its_oxygens_on_Si": 0.57, "share_of_its_oxygens_on_Hf": 0.57}, "Sm": {"effective_coordination_number": 5.2, "oxygen_bond_angstrom": 2.303, "share_of_its_oxygens_on_Si": 0.36, "share_of_its_oxygens_on_Hf": 0.76}}, "Si_O_Si_bridges": 43, "oxygens_on_one_Si": 10, "O_O_bonds": 0}, "structure_from_the_learned_potentials": {"cell_angstrom": [10.5, 10.5, 29.0], "elements": "O O O O Si O O Si O O O Si O O Si O O Si O O O O O O O O O O Si O Si O Si O O Si O Si O O O O Si O Si O O Si O O Si Si Si O O Si O O O O O Si Si O Si Si O Si Si Si O O O O O O O O O O Hf Hf Hf Hf Hf O Hf O O Hf Hf O O O O O O O O Hf O O O Hf Hf O Hf O O Hf Hf O Hf O O Hf O O O O O O Hf O O Hf Hf Hf O O Hf Hf Hf O Hf O O O O O O O O O Sm Sm Rb Sm Sm O O O O Rb O O Sm Sm O O O O", "tags": "010000101011000010001100101101100111011101101010101010001111111000110110212121212221211122121222221122121221111222212111122112112111222211111221111111111111111111", "positions_angstrom": [[1.927, 1.31, 7.461], [4.409, 1.462, 12.01], [3.949, 4.829, 5.69], [0.362, 1.265, 5.34], [1.901, 1.433, 5.828], [4.692, 8.739, 5.206], [2.193, 6.466, 12.742], [2.369, 4.428, 5.82], [1.316, 0.85, 14.322], [0.579, 6.617, 7.264], [10.267, 6.706, 11.735], [0.925, 7.461, 12.593], [9.398, 4.539, 7.041], [5.057, 4.369, 7.89], [8.849, 8.543, 5.885], [2.846, 0.21, 5.314], [1.477, 8.686, 11.612], [0.757, 1.27, 8.577], [10.086, 7.746, 5.164], [2.122, 8.178, 5.685], [10.338, 0.082, 11.984], [5.93, 7.975, 11.216], [7.41, 8.107, 5.252], [7.438, 3.297, 8.266], [3.96, 6.117, 10.934], [5.612, 6.641, 6.499], [5.19, 10.134, 9.677], [1.891, 4.326, 11.124], [5.364, 5.053, 6.46], [9.661, 4.26, 11.203], [6.964, 4.421, 17.183], [6.166, 9.104, 7.324], [8.04, 3.655, 6.789], [6.907, 2.721, 12.216], [0.29, 5.328, 9.35], [8.798, 8.16, 9.089], [9.86, 1.13, 7.773], [0.082, 1.122, 13.243], [1.096, 4.187, 18.881], [0.572, 2.552, 9.617], [2.357, 2.89, 5.266], [7.591, 9.093, 9.603], [5.279, 6.73, 10.228], [6.804, 4.389, 5.978], [0.564, 3.38, 11.026], [1.598, 4.3, 7.275], [3.669, 4.415, 13.012], [5.981, 8.136, 6.016], [6.66, 0.268, 11.509], [1.528, 5.65, 5.065], [5.869, 1.811, 11.421], [9.491, 1.085, 6.186], [6.108, 3.919, 9.081], [8.904, 10.156, 5.734], [3.611, 9.394, 7.512], [0.962, 7.053, 5.746], [0.499, 7.889, 14.049], [10.062, 8.798, 9.844], [8.649, 6.634, 9.7], [1.213, 0.124, 9.648], [7.837, 3.787, 18.438], [6.398, 9.47, 10.608], [2.956, 5.29, 11.911], [8.875, 8.168, 7.46], [4.966, 9.235, 8.403], [0.256, 5.11, 7.779], [4.854, 7.658, 8.972], [9.766, 5.768, 10.531], [3.306, 9.262, 5.912], [0.51, 9.705, 10.782], [5.647, 2.661, 9.989], [8.444, 2.309, 5.966], [2.584, 6.601, 23.873], [6.626, 9.462, 17.663], [2.58, 1.351, 23.876], [8.825, 8.738, 15.882], [6.082, 9.041, 23.932], [0.464, 9.976, 17.165], [4.329, 1.391, 21.922], [1.475, 8.037, 19.17], [9.583, 5.23, 22.402], [4.332, 2.644, 23.506], [0.833, 7.893, 23.503], [1.624, 1.284, 16.47], [7.831, 7.894, 23.503], [8.504, 7.872, 18.669], [0.879, 6.165, 19.486], [1.097, 1.364, 18.559], [7.831, 1.394, 21.921], [0.832, 2.643, 23.504], [1.068, 2.584, 20.079], [2.583, 9.041, 23.935], [4.308, 6.401, 18.359], [0.834, 4.115, 22.115], [0.828, 1.392, 21.92], [2.583, 3.792, 23.933], [9.581, 6.598, 23.874], [7.829, 6.643, 21.919], [6.318, 7.886, 20.047], [4.363, 9.202, 16.813], [6.08, 6.6, 23.873], [9.582, 3.789, 23.927], [2.427, 0.05, 20.349], [2.585, 10.48, 22.407], [0.823, 9.897, 19.246], [6.082, 1.351, 23.876], [6.082, 5.23, 22.402], [3.739, 0.951, 17.705], [2.699, 5.671, 20.32], [7.622, 9.516, 19.477], [4.245, 0.924, 19.665], [7.832, 9.366, 22.116], [6.082, 10.48, 22.406], [9.583, 9.038, 23.927], [6.083, 3.792, 23.93], [7.661, 2.178, 19.816], [4.33, 6.641, 21.916], [9.587, 10.003, 20.26], [6.17, 0.172, 20.332], [3.088, 2.65, 19.974], [6.065, 5.212, 20.313], [4.332, 4.114, 22.116], [4.332, 7.892, 23.504], [6.202, 5.39, 9.897], [5.596, 7.907, 15.822], [7.833, 2.644, 23.504], [7.321, 7.868, 16.762], [7.645, 6.316, 19.733], [4.332, 9.364, 22.117], [9.528, 5.649, 20.22], [5.007, 1.892, 16.213], [4.286, 7.515, 19.863], [9.584, 10.479, 22.404], [0.836, 9.366, 22.117], [2.583, 5.229, 22.403], [7.832, 4.116, 22.114], [5.657, 2.465, 19.445], [5.241, 2.746, 14.483], [2.918, 2.619, 15.812], [4.428, 0.127, 15.412], [10.412, 2.257, 16.41], [9.582, 1.347, 23.876], [0.831, 6.64, 21.919], [4.177, 9.252, 18.932], [4.342, 4.29, 19.249], [8.836, 0.446, 16.327], [3.987, 9.068, 13.158], [7.433, 2.772, 14.214], [0.57, 7.973, 16.197], [8.19, 0.811, 18.537], [0.687, 2.456, 12.402], [7.942, 4.308, 15.899], [9.211, 1.313, 14.083], [3.796, 5.699, 15.531], [2.716, 8.386, 16.256], [5.444, 3.884, 17.137], [9.893, 4.036, 17.517], [3.28, 2.404, 13.527], [7.001, 1.525, 16.016], [9.56, 2.762, 20.074], [0.187, 6.136, 17.477], [7.065, 5.997, 17.673]]}, "structure_after_r2SCAN": {"cell_angstrom": [10.5, 10.5, 29.0], "elements": "O O O O Si O O Si O O O Si O O Si O O Si O O O O O O O O O O Si O Si O Si O O Si O Si O O O O Si O Si O O Si O O Si Si Si O O Si O O O O O Si Si O Si Si O Si Si Si O O O O O O O O O O Hf Hf Hf Hf Hf O Hf O O Hf Hf O O O O O O O O Hf O O O Hf Hf O Hf O O Hf Hf O Hf O O Hf O O O O O O Hf O O Hf Hf Hf O O Hf Hf Hf O Hf O O O O O O O O O Sm Sm Rb Sm Sm O O O O Rb O O Sm Sm O O O O", "tags": "010000101011000010001100101101100111011101101010101010001111111000110110212121212221211122121222221122121221111222212111122112112111222211111221111111111111111111", "positions_angstrom": [[1.927, 1.31, 7.461], [4.47, 1.398, 11.935], [3.949, 4.829, 5.69], [0.362, 1.265, 5.34], [1.901, 1.433, 5.828], [4.692, 8.739, 5.206], [2.207, 6.433, 12.697], [2.369, 4.428, 5.82], [1.345, 0.818, 14.245], [0.579, 6.617, 7.264], [10.288, 6.708, 11.7], [0.979, 7.467, 12.51], [9.398, 4.539, 7.041], [5.057, 4.369, 7.89], [8.849, 8.543, 5.885], [2.846, 0.21, 5.314], [1.559, 8.637, 11.488], [0.757, 1.27, 8.577], [10.086, 7.746, 5.164], [2.122, 8.178, 5.685], [10.385, 0.0, 11.95], [5.921, 7.939, 11.207], [7.41, 8.107, 5.252], [7.438, 3.297, 8.266], [3.893, 6.142, 10.789], [5.612, 6.641, 6.499], [5.199, 10.107, 9.691], [1.926, 4.27, 11.14], [5.364, 5.053, 6.46], [9.681, 4.26, 11.204], [7.033, 4.571, 17.066], [6.166, 9.104, 7.324], [8.04, 3.655, 6.789], [6.958, 2.73, 12.032], [0.323, 5.316, 9.353], [8.808, 8.135, 9.078], [9.86, 1.13, 7.773], [0.113, 1.076, 13.169], [1.319, 4.297, 18.862], [0.57, 2.564, 9.584], [2.357, 2.89, 5.266], [7.598, 9.047, 9.603], [5.278, 6.719, 10.192], [6.804, 4.389, 5.978], [0.573, 3.369, 10.996], [1.598, 4.3, 7.275], [3.83, 4.501, 12.902], [5.981, 8.136, 6.016], [6.718, 0.235, 11.48], [1.528, 5.65, 5.065], [5.912, 1.765, 11.326], [9.491, 1.085, 6.186], [6.1, 3.899, 9.071], [8.904, 10.156, 5.734], [3.611, 9.394, 7.512], [0.962, 7.053, 5.746], [0.572, 7.964, 13.938], [10.085, 8.773, 9.801], [8.66, 6.603, 9.675], [1.234, 0.126, 9.626], [7.834, 3.883, 18.33], [6.411, 9.43, 10.606], [2.996, 5.302, 11.837], [8.875, 8.168, 7.46], [4.966, 9.235, 8.403], [0.256, 5.11, 7.779], [4.883, 7.653, 8.939], [9.78, 5.758, 10.514], [3.306, 9.262, 5.912], [0.553, 9.663, 10.725], [5.61, 2.603, 9.902], [8.444, 2.309, 5.966], [2.694, 6.717, 23.772], [6.767, 9.594, 17.523], [2.69, 1.468, 23.775], [8.876, 8.728, 15.718], [6.192, 9.157, 23.831], [0.484, 10.062, 17.116], [4.439, 1.507, 21.821], [1.548, 8.145, 19.04], [9.693, 5.346, 22.301], [4.442, 2.76, 23.405], [0.943, 8.009, 23.403], [1.697, 1.314, 16.355], [7.941, 8.01, 23.402], [8.615, 7.986, 18.566], [0.983, 6.267, 19.404], [1.226, 1.478, 18.433], [7.941, 1.51, 21.82], [0.942, 2.759, 23.404], [1.195, 2.656, 19.99], [2.693, 9.158, 23.834], [4.393, 6.612, 18.212], [0.944, 4.231, 22.015], [0.938, 1.508, 21.819], [2.693, 3.909, 23.832], [9.691, 6.714, 23.773], [7.939, 6.759, 21.818], [6.425, 8.009, 19.951], [4.479, 9.366, 16.714], [6.19, 6.716, 23.773], [9.692, 3.905, 23.826], [2.517, 0.149, 20.246], [2.695, 10.596, 22.306], [0.912, 9.999, 19.144], [6.192, 1.467, 23.775], [6.192, 5.346, 22.302], [3.858, 1.019, 17.585], [2.83, 5.868, 20.232], [7.724, 9.63, 19.358], [4.355, 0.998, 19.547], [7.942, 9.483, 22.015], [6.192, 10.596, 22.305], [9.693, 9.154, 23.826], [6.193, 3.908, 23.83], [7.724, 2.3, 19.711], [4.44, 6.757, 21.816], [9.693, 10.123, 20.166], [6.286, 0.293, 20.238], [3.189, 2.712, 19.923], [6.172, 5.323, 20.216], [4.442, 4.23, 22.015], [4.442, 8.008, 23.403], [6.196, 5.363, 9.907], [5.666, 8.028, 15.708], [7.943, 2.76, 23.403], [7.375, 7.94, 16.648], [7.744, 6.443, 19.641], [4.442, 9.481, 22.016], [9.628, 5.74, 20.123], [5.094, 2.039, 16.105], [4.38, 7.638, 19.768], [9.694, 10.596, 22.303], [0.946, 9.482, 22.016], [2.693, 5.345, 22.302], [7.942, 4.232, 22.014], [5.736, 2.531, 19.235], [5.304, 2.855, 14.362], [2.965, 2.693, 15.743], [4.596, 0.262, 15.286], [10.503, 2.285, 16.246], [9.692, 1.464, 23.776], [0.941, 6.757, 21.818], [4.303, 9.385, 18.848], [4.389, 4.409, 19.086], [8.866, 0.484, 16.192], [3.982, 9.158, 13.124], [7.547, 2.966, 14.067], [0.64, 8.018, 16.14], [8.273, 0.938, 18.466], [0.69, 2.408, 12.332], [8.036, 4.528, 15.806], [9.228, 1.306, 13.958], [3.867, 5.851, 15.377], [2.807, 8.641, 16.133], [5.506, 4.066, 16.962], [9.986, 4.03, 17.525], [3.285, 2.447, 13.397], [7.084, 1.773, 15.974], [9.671, 2.908, 19.813], [0.317, 6.168, 17.438], [7.115, 6.123, 17.617]]}, "notes_on_the_results": {"known_limit": "Where our DFT code holds a lanthanide's 4f shell in the core, it uses pslibrary's PAW files with an added f projector. That projector was set by agreement with VASP, so a repeat in VASP isn't wholly independent. "}, "run_times": ["melt and quench of 2 cells with the learned potential PET-MAD, 64 runs (162 atoms): 2,104 to 6,999 s each on 4 vCPUs (AMD EPYC, Intel Xeon).", "r²SCAN relaxation in our DFT code, 127 runs (162 atoms): 196 to 1,359 s each on 16 vCPUs (AMD EPYC, Intel Xeon).", "HSE06 single point in our DFT code, 4 runs (162 atoms): 490 to 1,117 s each on 16 vCPUs (AMD EPYC, Intel Xeon)."]}